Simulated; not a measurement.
{"formula": "BaSrS2", "space_group": "P6_3/mmc", "property": "relaxed structure and formation energy", "method": {"name": "r²SCAN+rVV10", "program": "dft"}, "notes": ["A learned potential took the relaxation's first steps, and DFT finished it. No distortion of lower symmetry was looked for, except any that an order of spins or orbitals brings, so the crystal may be unstable against one.", "The hull is built from a list of measured and predicted phases of these elements, in the same method. Most of those were relaxed by a learned potential and then loosely by DFT, which in a few left the potential's cell as it was.", "The formation energy is relative to bcc Ba, fcc Sr (ferromagnetic in r²SCAN+rVV10, unlike the real metal; the moments lower that metal by about 8 meV per Sr atom) and orthorhombic S₈.", "The gap in r²SCAN+rVV10 is typically 20 to 30% too narrow, by our tests."], "caution": "Some of these results are doubtful; see the notes after them.", "values": {"formation_energy_eV_per_atom": -2.433, "energy_above_hull_meV_per_atom": 36, "cohesive_energy_eV_per_atom": 5.01, "band_gap_eV": 2.48, "gap_is_direct": false, "least_direct_gap_eV": 2.9, "density_g_per_cm3": 4.06, "volume_Å3_per_atom": 29.57, "magnetic_order": "none", "dimensions_of_bonding": 3, "is_polar": false, "nearest_neighbours_Å": {"Sr–S": 3.02, "Ba–S": 3.17}, "neighbours": {"Ba": "6 S at 3.17 Å [BaS₆ trigonal prism]", "Sr": "6 S at 3.02 Å [SrS₆ octahedron]", "S": "3 Sr at 3.02 Å and 3 Ba at 3.17 Å"}, "lowest_mixture_of_other_formulas": [{"formula": "BaS", "space_group": "Fm-3m", "share_of_atoms": 0.5, "formation_energy_eV_per_atom": -2.448, "structure_is_from": "the Materials Project"}, {"formula": "SrS", "space_group": "Fm-3m", "share_of_atoms": 0.5, "formation_energy_eV_per_atom": -2.489, "structure_is_from": "the Materials Project"}], "energy_above_that_mixture_meV_per_atom": 36}, "structure": {"cell": {"a": 4.317, "c": 14.661}, "sites": [["Ba", "2c", "1/3", "2/3", 0.25], ["Sr", "2a", 0, 0, 0], ["S", "4f", "1/3", "2/3", 0.6169]], "relaxed_in": "r²SCAN+rVV10", "before_relaxation": {"source": "a calculated one from the Alexandria database", "space_group": "P6_3/mmc", "cell": {"a": 4.365, "c": 14.751}, "sites": [["Ba", "2c", "1/3", "2/3", 0.25], ["Sr", "2a", 0, 0, 0], ["S", "4f", "1/3", "2/3", 0.6168]]}}, "notes_on_the_results": {"notes": ["Through its 6 S, Ba shares edges with 6 Ba and 6 Sr, and corners with 6 Sr. Through its 6 S, Sr shares edges with 6 Ba and 6 Sr, and corners with 6 Ba.", "Another structure of this formula, one from Alexandria in space group R-3m, lies 23 meV per atom below the crystal. That structure has a formation energy of −2.456 eV per atom and 29.8 Å³ per atom, and is listed with 4 atoms in its primitive cell. On its own mesh of k-points, that structure's gap is 2.6 eV in r²SCAN+rVV10.", "No moments survive from a start with parallel spins.", "The band gap is indirect, from Γ to M. The least direct gap lies at M."], "on_the_method": {"known_error": "On compounds with a large volume per atom in our tests, it missed measured formation enthalpies by 0.06 eV per atom and volumes by 1.7% on average. Its competing phases and elements may have used any of our builds. Put on one zero, their energies agreed within 0.13 meV per atom in nine of ten, but about one magnetic run in fifty ended in another state."}}, "run_times": {"relaxation_and_ground_state": ["The learned potential PET-MAD, first guess at the structure, which DFT may not use (8 atoms): 14 s on 4 vCPUs (AMD EPYC).", "r²SCAN+rVV10 single point, 2 runs (8 atoms): 10 s (54 k-points, spin-polarised) and 10 s (243 k-points) on 4 vCPUs (AMD EPYC).", "r²SCAN+rVV10 relaxation (8 atoms, 54 k-points, 5 steps): 11 s on 4 vCPUs (AMD EPYC).", "r²SCAN+rVV10 single point with band energies, 2 runs (8 atoms, 54 k-points): 9 s (bands at 8 k-points) and 15 s (bands at 47 k-points) on 4 vCPUs (AMD EPYC).", "Together these used 4.6 vCPU-minutes."]}}